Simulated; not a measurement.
{"formula": "LiZrO(PO4)", "space_group": "C2/c", "property": "band gap", "method": {"name": "HSE06, without phonons or spin–orbit coupling, but for the values that name the coupling", "program": "dft"}, "notes": ["Coordinates of k are in the reciprocal axes of the conventional cell."], "structure": {"cell": {"a": 7.604, "b": 8.024, "c": 7.54, "beta": 118.77}, "sites": [["Li", "4e", 0, 0.3195, 0.25], ["Zr", "4a", 0, 0, 0], ["P", "4e", 0, 0.6384, 0.25], ["O", "4e", 0, 0.0888, 0.25], ["O", "8f", 0.017, 0.2522, 0.5919], ["O", "8f", 0.1802, 0.4812, 0.8517]], "relaxed_in": "r²SCAN", "starting_structure": "a calculated one from the Alexandria database"}, "values": {"band_gap_eV": 6.19, "gap_type": "indirect, but nearly direct", "valence_top_at": "zone-boundary point k = (0.5, 0.5, 0)", "conduction_bottom_at": "Γ", "least_direct_gap_eV": 6.21, "least_direct_gap_at": "Γ", "band_gap_with_spin_orbit_eV": 6.18}, "ground_state": {"method": "r²SCAN", "program": "dft", "energy_above_hull_meV_per_atom": 41, "band_gap_eV": 4.96, "magnetic_order": "none"}, "notes_on_the_results": {"notes": ["The gap with spin–orbit coupling is HSE06's, less the 0.01 eV that the coupling takes from the gap in r²SCAN on this structure."], "on_the_method": {"known_error": "In our tests on 19 crystals other than halides to which it gave over 6 eV, HSE06 missed the measured gap, mostly an edge of absorption, by 0.65 eV on average, and was usually too narrow."}}, "run_times": {"this_property": ["HSE06 single point with band energies (16 atoms, 30 k-points, bands at 6 k-points): 27 s on 16 vCPUs (Intel Xeon).", "r²SCAN+SOC single point with band energies (16 atoms, 45 k-points, with a search for the band edges over many further k-points): 12 s on 16 vCPUs (Intel Xeon).", "Together these used 10 vCPU-minutes.", "Of these, the runs added for a study of the band edges with spin–orbit coupling (methods run: r²SCAN+SOC) used 3.2 vCPU-minutes.", "A calculation may also rest on runs that weren't added for it."]}}